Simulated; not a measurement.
{"formula": "CuSH", "space_group": "P2_1", "property": "refractive index and optical absorption", "method": {"name": "r²SCAN+rVV10 by independent particles, moved to HSE06's gap, without excitons, local fields, phonons or spin–orbit coupling", "program": "dft", "known_error": "In our tests on 54 crystals with direct gaps over 1.2 eV, it missed the refractive index measured below the gap by 3% on average, while Abbe numbers were about a quarter too high, and absorption near the edge was often only half the measured."}, "notes": ["Local fields would lower the index and the absorption most for light polarised perpendicular to its layers. In our tests on four layered semiconductors, that index less the one within the layers was 0.2 to 0.6 too high, so a large birefringence may be half the real one, and a small one many times too small or of the wrong sign.", "The onsets share the error of HSE06's gap. In our tests on 80 compounds of Cu or Ag, HSE06 missed the measured gap by 0.35 eV on average, and was usually too narrow.", "The remaining notes are on the crystal's structure and ground state.", "r²SCAN+rVV10 puts Cu's and Ag's filled d levels too high, so such a compound's gap is typically 0.6 to 1.1 eV too narrow, and can close."], "values": {"refractive_index_at_long_wavelengths": 2.33, "electronic_permittivity": 5.44, "refractive_index_at_589_nm": 2.46, "refractive_index_at_589_nm_by_polarisation": {"along b": 2.33, "nearly perpendicular to the ab plane": 2.38, "at 6° from a": 2.65}, "birefringence_at_long_wavelengths": 0.252, "birefringence_at_589_nm": 0.324, "abbe_number": 13, "onset_of_direct_absorption_at_1_per_μm_eV": 2.81, "onset_above_band_gap_eV": 0.05, "onset_of_direct_absorption_at_10_per_μm_eV": 3.84, "direct_absorption_at_589_nm_per_μm": 0, "efficiency_of_an_ideal_solar_cell_0.5_μm_thick_by_direct_absorption_percent": 6.4}, "structure": {"cell": {"a": 4.009, "b": 4.12, "c": 5.14, "beta": 94.82}, "sites": [["Cu", "2a", 0.1889, 0, 0.0912], ["H", "2a", 0.2394, 0.843, 0.5504], ["S", "2a", 0.286, 0.6476, 0.7646]], "relaxed_in": "r²SCAN+rVV10", "starting_structure": "a calculated one from the Alexandria database"}, "ground_state": {"method": "r²SCAN+rVV10", "program": "dft", "energy_above_hull_meV_per_atom": 34, "magnetic_order": "none"}, "notes_on_the_results": {"notes": ["Every transition is moved up by 0.94 eV, which makes the least direct gap 2.78 eV, as in HSE06. That is also its band gap, to within 0.02 eV.", "The transition across r²SCAN+rVV10's least direct gap, at Γ, is allowed: its Kane energy 2|p|²/m is 1.29 eV, as a mean over polarisations.", "Some polarisation reaches 1 per μm at 2.78 eV, and at 3.64 eV all of them do, a spread of 0.85 eV. The first polarisation lies perpendicular to the bc plane and the last nearly perpendicular to the ab plane, 80° apart.", "Up to 10 eV, the mean ε₂, smoothed by 0.1 eV, has peaks of 8.4 at 5.0 eV and 5.4 at 9.6 eV.", "Sunlight (AM1.5G) offers 3.4 mA/cm² above the band gap of 2.76 eV, of which a film 500 nm thick on a mirror, with no reflection at its front, absorbs 2.8. With only the radiative loss of a perfect absorber with that gap, a film's efficiency would be 6.4%.", "The remaining notes are on the crystal's structure and ground state.", "Another structure of this formula, one from our own calculations in space group P2_12_12_1, lies 29 meV per atom below the crystal."]}, "run_times": {"this_property": ["HSE06 single point with band energies (6 atoms, 108 k-points, bands at 2 k-points): 11 s on 16 vCPUs (Intel Xeon).", "r²SCAN+rVV10 single point with independent-particle optics (6 atoms, 200 k-points, 100-point k-mesh for the optics, 45 bands, k·p interpolation between the k-points): 22 s on 4 vCPUs (Intel Xeon).", "r²SCAN+rVV10 single point with independent-particle optics (6 atoms, 200 k-points, 1 k-point for the optics, 10 empty bands): 21 s on 4 vCPUs (Intel Xeon).", "Together these used 5.8 vCPU-minutes."]}}